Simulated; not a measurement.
{"material": "amorphous Ta₀.₆Si₀.₄O₂.₃ on Si₃Ge", "family": "amorphous insulators on silicon, germanium and other cubic channels", "design": {"channel": "Si3Ge", "host": "Ta", "guest": "Si", "share": 0.4, "nitrogen": 0}, "what": "one cell of amorphous Ta₀.₆Si₀.₄O₂.₃", "formula": "Ta18O69Si12", "method": "Quenched from the melt with the learned potential PET-MAD, which also gave the vibrations, and relaxed with its cell in r²SCAN (our DFT code). The gap with vibrations is from one snapshot, so its difference from the gap at rest is noisy. A gap is at Γ. It passes over one filled level for every 20 anions, and up to as many empty ones that are spread over fewer than ten atoms. The optical permittivity is from r²SCAN in VASP.", "check_against_measurements": {"summary": "This method failed its check, against internal photoemission from one group on 12 channels and photoemission from seven groups on silicon. Between channels, a change in the insulator's conduction edge over the channel's valence edge was 0.68 eV off (root mean square), where 0.5 was allowed and predicting no change gives 0.70. A change of insulator was 0.69 eV off for electrons, against 0.64, and 0.87 for holes, against 0.92. Without silica, both were about twice as far off as predicting no change. Against internal photoemission, the conduction edges of insulators other than silica lay 0.5 eV too low on silicon, on average, and 0.5 eV too high on germanium. Barriers for holes were 0.7 eV too high on average, and Al₂O₃'s and HfO₂'s on silicon 0.9 to 2.3 eV too high. Nine of the alloy channels weren't compared, SiGe among them. The channel's gap, which the barrier for electrons subtracts, is unchecked, as are the density, the permittivity and the bonds.", "properties": {}}, "caveats": ["By our own rule, a cell is partly crystallised if its cations' strongest Bragg peak is over half a perfect crystal's. Glassy ones have 0.15 to 0.4 of it, and some lie between.", "The hybrid's gaps of these glasses can miss those of real films by about 2 eV either way. Silica's is 9.9 eV against a measured 8.9 (Afanas'ev and Stesmans, 2000)."], "quench_ps": 13.8, "partly_crystallised": false, "density_g_cm3": 5.008, "optical_permittivity_zz": 3.096, "gap_ev": {"r2scan": 4.241, "hse06": 5.239, "dielectric_dependent_pbe0": 6.698, "dielectric_dependent_pbe0_with_vibrations": 6.437}, "cations": {"Si": {"anions_around": 4.0, "median_bond_angstrom": 1.622}, "Ta": {"anions_around": 5.5, "median_bond_angstrom": 1.952}}, "largest_force_left_ev_angstrom": 0.041, "structure_from_learned_potential": {"lattice_angstrom": [[11.67, 0.0, 0.0], [0.0, 11.67, 0.0], [0.0, 0.0, 11.67]], "sites_fractional": [["O", 0.6936, 0.6895, 0.177], ["Si", 0.1725, 0.2054, 0.0022], ["Ta", 0.5935, 0.7498, 0.0287], ["Si", 0.1908, 0.3293, 0.4454], ["O", 0.8773, 0.614, 0.8134], ["O", 0.0989, 0.7627, 0.5728], ["O", 0.0599, 0.5684, 0.656], ["Si", 0.7391, 0.0994, 0.2405], ["Si", 0.3598, 0.5653, 0.0414], ["O", 0.4964, 0.3296, 0.7731], ["O", 0.2345, 0.822, 0.2566], ["O", 0.7278, 0.2385, 0.2445], ["Ta", 0.9943, 0.7204, 0.687], ["Ta", 0.4649, 0.286, 0.4637], ["O", 0.7718, 0.3485, 0.6816], ["O", 0.5063, 0.2302, 0.9714], ["O", 0.4028, 0.988, 0.2238], ["O", 0.9351, 0.2242, 0.7598], ["Ta", 0.1878, 0.5751, 0.8112], ["O", 0.2022, 0.1139, 0.1043], ["Ta", 0.2836, 0.9539, 0.3401], ["Si", 0.9301, 0.513, 0.8986], ["O", 0.7919, 0.1967, 0.5051], ["O", 0.6913, 0.7584, 0.6935], ["O", 0.475, 0.5528, 0.694], ["O", 0.8921, 0.8246, 0.782], ["O", 0.2419, 0.1092, 0.3197], ["O", 0.8016, 0.48, 0.2545], ["O", 0.3207, 0.6593, 0.4739], ["Ta", 0.7709, 0.5562, 0.115], ["O", 0.1314, 0.3051, 0.0934], ["O", 0.8563, 0.3984, 0.8837], ["Ta", 0.4187, 0.6792, 0.6054], ["O", 0.2861, 0.5753, 0.1594], ["O", 0.2677, 0.6391, 0.672], ["O", 0.0897, 0.1555, 0.906], ["O", 0.8333, 0.0601, 0.3326], ["Ta", 0.1736, 0.6756, 0.2292], ["O", 0.7147, 0.6379, 0.97], ["O", 0.6424, 0.1747, 0.6717], ["O", 0.3987, 0.3765, 0.5808], ["O", 0.4235, 0.8271, 0.6618], ["Ta", 0.7641, 0.7453, 0.8351], ["O", 0.6199, 0.3356, 0.5094], ["O", 0.6227, 0.0267, 0.2661], ["O", 0.4093, 0.4408, 0.0084], ["Si", 0.7074, 0.2647, 0.5906], ["O", 0.6016, 0.9288, 0.5651], ["O", 0.5251, 0.3141, 0.3117], ["Si", 0.5277, 0.9374, 0.2177], ["O", 0.2879, 0.2538, 0.9399], ["O", 0.6532, 0.4398, 0.1041], ["Ta", 0.5627, 0.1803, 0.8188], ["O", 0.2855, 0.0276, 0.622], ["O", 0.0625, 0.0461, 0.7069], ["O", 0.3927, 0.9261, 0.4506], ["O", 0.5963, 0.5325, 0.3214], ["O", 0.1062, 0.7173, 0.8135], ["O", 0.177, 0.4531, 0.5028], ["Ta", 0.6578, 0.3855, 0.2574], ["O", 0.4659, 0.1364, 0.5064], ["O", 0.2804, 0.6131, 0.9381], ["O", 0.1086, 0.631, 0.3711], ["O", 0.3642, 0.2813, 0.1511], ["O", 0.2915, 0.4461, 0.7717], ["Ta", 0.1665, 0.6156, 0.5249], ["Ta", 0.1389, 0.0718, 0.5635], ["Ta", 0.7644, 0.0238, 0.9563], ["O", 0.318, 0.3133, 0.3831], ["O", 0.9082, 0.5453, 0.0333], ["Si", 0.396, 0.3009, 0.0155], ["O", 0.7661, 0.8617, 0.9654], ["O", 0.9957, 0.1061, 0.4856], ["Si", 0.4151, 0.4241, 0.712], ["O", 0.468, 0.655, 0.0572], ["Si", 0.8636, 0.0849, 0.4667], ["O", 0.9024, 0.0397, 0.8764], ["Si", 0.0009, 0.1137, 0.8103], ["O", 0.0641, 0.4907, 0.8773], ["O", 0.4649, 0.0746, 0.7446], ["Ta", 0.6082, 0.6916, 0.3473], ["O", 0.522, 0.8087, 0.2807], ["O", 0.1607, 0.9557, 0.4514], ["O", 0.5678, 0.8985, 0.0901], ["O", 0.6218, 0.0358, 0.8938], ["O", 0.5868, 0.7786, 0.8779], ["O", 0.8287, 0.9708, 0.5414], ["Ta", 0.445, 0.9874, 0.6039], ["O", 0.1798, 0.2281, 0.5408], ["O", 0.7346, 0.2126, 0.8723], ["O", 0.8716, 0.7366, 0.5781], ["Ta", 0.2231, 0.2371, 0.2198], ["Ta", 0.7399, 0.8381, 0.5536], ["Si", 0.8228, 0.2948, 0.7999], ["O", 0.7791, 0.0703, 0.1092], ["O", 0.1174, 0.3115, 0.3283], ["O", 0.0608, 0.6957, 0.1354], ["O", 0.5457, 0.6853, 0.4952], ["O", 0.7341, 0.7736, 0.4021]]}, "structure_after_r2scan": {"lattice_angstrom": [[12.024, 0.499, 0.077], [0.499, 11.248, 0.082], [0.077, 0.082, 11.541]], "sites_fractional": [["O", 0.6748, 0.6853, 0.1842], ["Si", 0.1808, 0.2075, 0.9931], ["Ta", 0.5761, 0.7426, 0.0438], ["Si", 0.1865, 0.3386, 0.4414], ["O", 0.8789, 0.6258, 0.8328], ["O", 0.0659, 0.7795, 0.5733], ["O", 0.067, 0.5711, 0.6604], ["Si", 0.748, 0.0821, 0.2384], ["Si", 0.3504, 0.5659, 0.0376], ["O", 0.4957, 0.3413, 0.7818], ["O", 0.2557, 0.83, 0.2469], ["O", 0.7288, 0.2243, 0.2593], ["Ta", 0.9736, 0.7242, 0.6886], ["Ta", 0.465, 0.2895, 0.4514], ["O", 0.7739, 0.3482, 0.6622], ["O", 0.5106, 0.2165, 0.9716], ["O", 0.4125, 0.0223, 0.2427], ["O", 0.9414, 0.2174, 0.7432], ["Ta", 0.1735, 0.5793, 0.8104], ["O", 0.2083, 0.1081, 0.0962], ["Ta", 0.2983, 0.951, 0.3448], ["Si", 0.9306, 0.507, 0.9072], ["O", 0.8043, 0.1747, 0.503], ["O", 0.6781, 0.7179, 0.702], ["O", 0.4566, 0.5681, 0.7054], ["O", 0.8395, 0.8378, 0.7381], ["O", 0.2157, 0.1015, 0.3252], ["O", 0.7952, 0.4772, 0.2811], ["O", 0.305, 0.684, 0.4773], ["Ta", 0.7664, 0.5416, 0.1329], ["O", 0.1359, 0.311, 0.0862], ["O", 0.8618, 0.4001, 0.8649], ["Ta", 0.3978, 0.6989, 0.614], ["O", 0.2803, 0.5743, 0.1588], ["O", 0.2499, 0.6647, 0.6771], ["O", 0.0994, 0.1696, 0.8952], ["O", 0.8471, 0.0332, 0.323], ["Ta", 0.1748, 0.6938, 0.2254], ["O", 0.7056, 0.6329, 0.9815], ["O", 0.6381, 0.1888, 0.6584], ["O", 0.4213, 0.3898, 0.5752], ["O", 0.4123, 0.8453, 0.6797], ["Ta", 0.7428, 0.7417, 0.8443], ["O", 0.6404, 0.3332, 0.4723], ["O", 0.6359, 0.0152, 0.2662], ["O", 0.4072, 0.4357, 0.0076], ["Si", 0.7158, 0.2607, 0.5739], ["O", 0.608, 0.9208, 0.588], ["O", 0.5156, 0.324, 0.2982], ["Si", 0.53, 0.9495, 0.2219], ["O", 0.2956, 0.2504, 0.9355], ["O", 0.6629, 0.4293, 0.1255], ["Ta", 0.57, 0.181, 0.813], ["O", 0.2985, 0.066, 0.6054], ["O", 0.087, 0.0376, 0.7074], ["O", 0.4099, 0.9234, 0.4582], ["O", 0.5841, 0.5345, 0.3349], ["O", 0.0786, 0.7245, 0.8185], ["O", 0.1891, 0.4683, 0.4954], ["Ta", 0.6611, 0.3778, 0.2929], ["O", 0.4899, 0.1351, 0.4961], ["O", 0.2687, 0.6144, 0.9341], ["O", 0.1069, 0.6579, 0.3692], ["O", 0.3604, 0.2698, 0.1505], ["O", 0.2841, 0.4483, 0.7579], ["Ta", 0.161, 0.6359, 0.5249], ["Ta", 0.1457, 0.0723, 0.5575], ["Ta", 0.7854, 0.027, 0.9439], ["O", 0.3153, 0.2925, 0.3961], ["O", 0.9006, 0.5204, 0.045], ["Si", 0.3977, 0.2917, 0.0142], ["O", 0.7887, 0.8607, 0.956], ["O", 0.0032, 0.0686, 0.4795], ["Si", 0.4121, 0.4332, 0.7115], ["O", 0.4508, 0.6565, 0.0514], ["Si", 0.8747, 0.054, 0.4596], ["O", 0.9313, 0.035, 0.8804], ["Si", 0.0174, 0.1121, 0.8073], ["O", 0.0632, 0.4879, 0.8846], ["O", 0.4704, 0.086, 0.7459], ["Ta", 0.5977, 0.6948, 0.3643], ["O", 0.514, 0.8174, 0.2836], ["O", 0.1937, 0.9343, 0.4692], ["O", 0.5565, 0.9044, 0.0904], ["O", 0.6473, 0.0313, 0.875], ["O", 0.5867, 0.7925, 0.8926], ["O", 0.8337, 0.9406, 0.5307], ["Ta", 0.4531, 0.9951, 0.6036], ["O", 0.1438, 0.2415, 0.5319], ["O", 0.7473, 0.2119, 0.8583], ["O", 0.8653, 0.6832, 0.581], ["Ta", 0.222, 0.2323, 0.2136], ["Ta", 0.7457, 0.8165, 0.579], ["Si", 0.8286, 0.2953, 0.783], ["O", 0.7808, 0.0661, 0.1013], ["O", 0.1272, 0.3362, 0.316], ["O", 0.0695, 0.7295, 0.128], ["O", 0.521, 0.6906, 0.5043], ["O", 0.7222, 0.7551, 0.4239]]}, "run_times": ["r²SCAN and HSE06 on the channel's crystal in our DFT code (8 atoms): 120 s on 16 vCPUs (Intel Xeon).", "melt, quench and vibrations of the glass with PET-MAD, 6 runs (99 atoms): 1,942 to 2,043 s each on 4 vCPUs (AMD EPYC).", "r²SCAN relaxation of the glass in our DFT code, 6 runs (99 atoms): 217 to 488 s each on 16 vCPUs (AMD EPYC, Intel Xeon).", "levels of the glass in our DFT code, once with HSE06 and twice with dielectric-dependent PBE0, 6 runs (99 atoms): 219 to 528 s each on 16 vCPUs (AMD EPYC, Intel Xeon).", "melt and quench of the insulator on the channel with PET-MAD, 10 runs (226 atoms): 514 to 2,486 s each on 16 vCPUs (AMD EPYC, Intel Xeon).", "r²SCAN relaxation of the stack in our DFT code, 10 runs (226 atoms): 170 to 491 s each on 16 vCPUs (AMD EPYC, Intel Xeon)."]}